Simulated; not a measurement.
{"formula": "LaRh4Sn", "space_group": "F-43m", "property": "orbital make-up of the electronic states", "method": {"name": "r²SCAN, with Löwdin's projections of the states", "program": "our DFT code", "known_error": "In our tests on 61 crystals, our DFT code and VASP agreed within 0.05 eV on a centre and 1 point on a share nine times in ten, but another choice of orbitals often changes a share by 10 to 60% of itself, and typically moves a centre by 0.1 eV, or by 0.3 for an early metal's d and 0.7 for a metal's p."}, "notes": ["Our DFT code projects the states on free atoms' orbitals, made orthogonal by Löwdin's method, and our own script averages over energy, so counts and shares are approximate.", "A shell's centre is the mean energy of the middle 80% of its filled states, over all its element's atoms, and its marks are the means around their 10% and 90% points. Its count includes its share of the bonds, so a formally empty shell has one too.", "Energies are from the Fermi level, and states are counted down to −12 eV, or −17 for La 5d, Sn 5s and Sn 5p. A shell may have gaps between its marks, so its centre is a mean and needn't be a level. Weight in a distant band can pull a mark far out, and the centre too.", "Densities of states are of both spins, and are converged to about 5%, except beside narrow peaks and in dips. Those at the Fermi level are averaged over about 0.1 eV, so beside a steep edge they take in its tail.", "The rest of the states lies in shells that aren't named, such as most elements' outer s, or in no orbital, as between the atoms. Most metals' empty p shells aren't projected on, so their neighbours' counts and shares take in part of that weight.", "The d shell of La is wide enough to take in part of the neighbours' states, so its weight in the filled states and at the Fermi level can be too high.", "The f shell of La is empty in the free atom, so its count is mixed in from other states, and its weight in the filled states and at the Fermi level depends much on the projection.", "These states are calculated without spin–orbit coupling, which would split Sn 5p."], "values": {"filled_shells": {"La 5d": {"electrons_per_atom": 2.4, "centre_eV": -2.57, "lower_mark_eV": -5.8, "upper_mark_eV": -0.6}, "La 4f": {"electrons_per_atom": 0.2, "centre_eV": -1.68, "lower_mark_eV": -3.9, "upper_mark_eV": -0.2}, "Rh 4d": {"electrons_per_atom": 8.3, "centre_eV": -2.2, "lower_mark_eV": -4.2, "upper_mark_eV": -0.4}, "Sn 5s": {"electrons_per_atom": 1.4, "centre_eV": -7.43, "lower_mark_eV": -8.4, "upper_mark_eV": -1.5}, "Sn 5p": {"electrons_per_atom": 2.3, "centre_eV": -3.51, "lower_mark_eV": -6.1, "upper_mark_eV": -1.3}}, "states_at_the_fermi_level_per_eV_per_atom": 0.85, "mean_states_per_eV_per_atom_in_ranges_from_the_fermi_level": {"−1.5 to 0 eV": 1.57, "−0.3 to 0 eV": 1.73, "0 to 0.3 eV": 0.49, "0 to 1.5 eV": 0.54}, "shares_at_the_fermi_level_percent": {"Rh 4d": 82, "La 5d": 5, "Sn 5s": 3, "Sn 5p": 3, "La 4f": 1, "the rest": 6}, "states_at_the_fermi_level_per_eV_per_atom_of_its_element": {"La 5d": 0.25, "La 4f": 0.071, "Rh 4d": 1.04, "Sn 5s": 0.15, "Sn 5p": 0.15}}, "structure": {"cell": {"a": 7.54}, "sites": [["La", "4a", 0, 0, 0], ["Rh", "16e", 0.6235, 0.6235, 0.6235], ["Sn", "4c", 0.25, 0.25, 0.25]], "relaxed_in": "r²SCAN", "starting_structure": "a calculated one from the Alexandria database"}, "ground_state": {"method": "r²SCAN", "program": "our DFT code", "energy_above_hull_meV_per_atom": 137, "magnetic_order": "none"}, "notes_on_the_results": {"notes": ["Within 1.5 eV of the Fermi level the density of states, per eV and atom and averaged over about 0.1 eV, is highest (2.31) at −0.70 eV. It stays above half of that from −2.48 to −0.53 eV, which reaches beyond those 1.5 eV. Within 1.5 eV of the Fermi level it is lowest (0.27) at +1.40 eV."]}, "run_times": {"this_property": ["Our DFT code, r²SCAN single point with density of states (6 atoms, 8×8×8 k-mesh, 15×15×15 k-mesh for the density of states): 45 s on 4 vCPUs (Intel Xeon)."]}}